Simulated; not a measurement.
{"formula": "LuAlCO", "space_group": "P6_3mc", "property": "orbital make-up of the electronic states", "method": {"name": "r²SCAN, with Löwdin's projections of the states", "program": "our DFT code", "known_error": "In our tests on 61 crystals, our DFT code and VASP agreed within 0.05 eV on a centre and 1 point on a share nine times in ten, but another choice of orbitals often changes a share by 10 to 60% of itself, and typically moves a centre by 0.1 eV, or by 0.3 for an early metal's d and 0.7 for a metal's p."}, "notes": ["Our DFT code projects the states on free atoms' orbitals, made orthogonal by Löwdin's method, and our own script averages over energy, so counts and shares are approximate.", "A shell's centre is the mean energy of the middle 80% of its filled states, over all its element's atoms, and its marks are the means around their 10% and 90% points. Its count includes its share of the bonds, so a formally empty shell has one too.", "Energies are from the valence-band top, and states are counted down to −12 eV. A shell may have gaps between its marks, so its centre is a mean and needn't be a level. Weight in a distant band can pull a mark far out, and the centre too.", "The shares of the highest filled and the lowest empty state are means over any states that are degenerate with them. Those within 0.3 eV can differ, since a flatter band nearby can outweigh that state.", "The rest of the states lies in shells that aren't named, such as most elements' outer s, or in no orbital, as between the atoms. Most metals' empty p shells aren't projected on, so their neighbours' counts and shares take in part of that weight.", "The d shell of Lu is wide enough to take in part of the neighbours' states, so its weight in the filled states can be too high.", "r²SCAN puts Lu's filled 4f levels too high, so their centre is too shallow, and their share of the highest filled states can be too high.", "These states are calculated without spin–orbit coupling, which would split Lu 4f.", "The remaining notes are on the crystal's structure and ground state.", "The gap in r²SCAN is typically 20 to 30% too narrow, by our tests."], "caution": "Some of these results are doubtful; see the notes after them.", "values": {"filled_shells": {"Lu 5d": {"electrons_per_atom": 1.6, "centre_eV": -4.31, "lower_mark_eV": -9.2, "upper_mark_eV": -1.1}, "Lu 4f": {"electrons_per_atom": 14.0, "centre_eV": -3.69, "lower_mark_eV": -4.0, "upper_mark_eV": -3.5}, "Al 3p": {"electrons_per_atom": 1.3, "centre_eV": -5.25, "lower_mark_eV": -10.7, "upper_mark_eV": -1.2}, "C 2p": {"electrons_per_atom": 3.7, "centre_eV": -2.07, "lower_mark_eV": -4.8, "upper_mark_eV": -0.8}, "O 2p": {"electrons_per_atom": 5.0, "centre_eV": -5.09, "lower_mark_eV": -6.3, "upper_mark_eV": -2.9}}, "shares_within_0.3_eV_of_the_valence_band_top_percent": {"C 2p": 74, "Lu 5d": 9, "O 2p": 6, "Al 3p": 5, "Lu 4f": 3, "the rest": 3}, "shares_within_0.3_eV_of_the_conduction_band_bottom_percent": {"Lu 5d": 68, "O 2p": 8, "Al 3p": 6, "C 2p": 6, "the rest": 11}, "shares_of_the_highest_filled_state_percent": {"C 2p": 76, "O 2p": 8, "Lu 5d": 7, "Lu 4f": 3, "Al 3p": 3, "the rest": 3}, "shares_of_the_lowest_empty_state_percent": {"Lu 5d": 72, "O 2p": 9, "Al 3p": 5, "C 2p": 4, "the rest": 11}}, "structure": {"cell": {"a": 3.362, "c": 10.378}, "sites": [["Lu", "2b", "1/3", "2/3", 0], ["Al", "2a", 0, 0, 0.218], ["C", "2b", "1/3", "2/3", 0.6444], ["O", "2a", 0, 0, 0.3914]], "relaxed_in": "r²SCAN", "starting_structure": "a calculated one, made by putting other elements into a structure from the Materials Project or the Crystallography Open Database and relaxing it with the learned potential PET-OMat"}, "ground_state": {"method": "r²SCAN", "program": "our DFT code", "energy_above_hull_meV_per_atom": 0, "magnetic_order": "none"}, "notes_on_the_results": {"notes": ["What a shell has below the lowest energy that is counted, as in the 2s bands of N, O and F, is left out, so its count can be short. That limit may run through a band here, so the marks and centres of Al 3p may depend on it."]}, "run_times": {"this_property": ["Our DFT code, r²SCAN single point with density of states (8 atoms, 243 k-points, 2,166-point k-mesh for the density of states): 42 s on 4 vCPUs (Intel Xeon)."]}}